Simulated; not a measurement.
{"material": "amorphous SiO₂/largely crystalline HfO₂ with an oxide layer of 75% Sn and 25% Nd", "family": "dipole layers between amorphous silica and largely crystalline hafnia", "design": {"dopant": "Sn", "codopant": "Nd", "share": 25}, "added_cations_1e14_per_cm2": {"Nd": 1.81, "Sn": 5.44}, "method": "Learned potentials made this structure. NEP89 quenched the two films, and PET-MAD relaxed them, and then, with every mass set to 25 u, melted the middle of the stack at 5000 K, held it at 3200 K for 4.5 ps, cooled it to 1400 K in 9 ps and then to 100 K, and relaxed it. r²SCAN in our DFT code at 500 eV (PAW, Γ point, dipole correction) then relaxed it for up to 12 steps, towards 0.12 eV/Å. Atoms tagged 0 stayed where the potentials put them, and those tagged 2 moved as one body. The undoped stacks' and crystalline oxides' values were calculated beforehand in our DFT code, with the same PAW files. A threshold shift is the vacuum step of a blank, which is the same stack with a layer of HfO₂, less this stack's. The learned potential is poor for open 4f shells, so it melted La in place of Nd, and only the DFT relaxation tells the two apart. There Nd is trivalent, with its 4f electrons held in the core, so their levels are left out of the gap.", "check_against_measurements": "This method missed its check: for six elements, differences between mean shifts were 0.32 V off, where 0.25 was allowed and predicting no change gives 0.44. That supports a large change's direction, and not its size. The other quantities are unchecked. No measured shift was compared for Nd. No measured shift was compared for Sn.", "limits": "There is no silicon channel, gate metal or fixed charge, and the layer was put at the interface by hand. The potentials have no explicit long-range electrostatics. PET-MAD's energies favour large dipoles more than r²SCAN's do, so it probably exaggerates differences between layers. The slab's free faces can set its gap. The melt's height is fixed by an assumed volume for each oxide, which the added thickness mostly repeats.", "note": "This is one small glass. Its step scatters from glass to glass by 0.6 to 1.2 V, depending on the layer, so only the mean of many is a prediction. A state's shares are as our DFT code divides it among the atoms, and another division would give other shares.", "caution": "Some of these results are doubtful; see the notes after them.", "zero_of_the_shifts": "The blank only adds HfO₂ to HfO₂, which should shift nothing, yet its vacuum step lies 0.26 ± 0.05 V from that of the stack with no layer, for an unknown cause. So the zero of these shifts is unsure by about that much, and those from the blank were mostly more negative than the measured ones. This layer's mean shift is negative from the blank and positive from the stack with no layer, so the calculation doesn't show which way it moves a threshold.", "threshold_shift_of_all_cells_V": {"mean": -0.174, "standard_error": 0.07, "cells": 122, "mean_from_the_stack_with_no_layer": 0.072}, "r2SCAN": {"vacuum_step_hafnia_less_silica_eV": -1.743, "slab_gap_eV": 3.49, "highest_filled_state_shares": {"O": 0.95, "Si": 0.0, "Hf": 0.03, "Sn": 0.01, "Nd": 0.0}, "lowest_empty_state_shares": {"O": 0.58, "Si": 0.02, "Hf": 0.09, "Sn": 0.3, "Nd": 0.01}, "threshold_shift_V": 1.009, "largest_force_left_eV_per_angstrom": 0.32, "dopants": {"Nd": {"effective_coordination_number": 5.77, "oxygen_bond_angstrom": 2.402, "share_of_its_oxygens_on_Si": 0.57, "share_of_its_oxygens_on_Hf": 0.36}, "Sn": {"effective_coordination_number": 5.18, "oxygen_bond_angstrom": 2.036, "share_of_its_oxygens_on_Si": 0.32, "share_of_its_oxygens_on_Hf": 0.61}}, "Si_O_Si_bridges": 41, "oxygens_on_one_Si": 14, "O_O_bonds": 0}, "structure_from_the_learned_potentials": {"cell_angstrom": [10.5, 10.5, 29.0], "elements": "O O Si O O O O O O O Si O O O Si Si O O Si Si O O Si Si O O Si O Si Si O Si Si Si Si Si O Si Si O Si O Si O O O O O Si O O O O O O Si O O O O O O O Si O O Si O O O O O O Hf Hf Hf O O O Hf O O O O O Hf O O O Hf Hf Hf O O O Hf O O O O O Hf O O O O O O O Hf O O O O Hf O Hf O O Hf Hf O O O Hf O O O O O Hf O Hf Hf Hf Hf O Hf O O O Hf O Hf Sn O O O Nd O O Sn O O O Sn O Nd Sn O Sn O Sn O O O O", "tags": "10100010110100101111011010000011100011111111101011110000100000100001011122112221211122111112122221211212212122121111121221112222222111121112222111111111111111111111111", "positions_angstrom": [[8.495, 8.998, 9.838], [10.096, 2.97, 5.934], [1.091, 9.903, 11.14], [10.276, 7.886, 8.057], [8.275, 9.634, 7.414], [0.673, 5.413, 7.176], [8.332, 2.612, 10.726], [6.567, 9.819, 5.269], [1.136, 6.324, 9.656], [0.998, 0.839, 11.818], [7.968, 6.648, 6.283], [8.622, 2.652, 13.476], [10.433, 0.871, 7.479], [6.603, 4.826, 8.275], [6.374, 7.602, 11.68], [10.237, 1.318, 5.924], [3.412, 8.365, 14.102], [0.212, 3.587, 10.743], [5.544, 1.848, 14.069], [2.268, 5.491, 10.466], [8.426, 7.992, 5.427], [3.443, 6.597, 10.899], [7.907, 1.932, 12.145], [3.906, 7.888, 7.833], [5.081, 8.576, 11.577], [9.047, 0.356, 5.3], [1.273, 0.52, 8.31], [5.052, 3.951, 6.454], [8.095, 9.594, 5.801], [8.754, 8.41, 8.366], [6.092, 4.278, 10.691], [3.694, 8.23, 10.821], [3.117, 2.793, 9.463], [2.573, 0.771, 5.77], [4.541, 2.48, 6.905], [5.128, 10.182, 5.934], [2.446, 9.054, 11.41], [7.817, 3.301, 14.821], [8.727, 9.382, 11.406], [7.707, 8.386, 12.185], [6.944, 5.286, 9.802], [4.903, 0.426, 14.311], [2.914, 7.117, 14.969], [2.851, 4.407, 9.389], [9.24, 6.638, 14.219], [2.347, 10.496, 7.206], [6.301, 2.031, 12.584], [4.578, 6.407, 7.684], [9.319, 3.703, 9.967], [7.33, 1.9, 18.216], [6.541, 6.818, 10.264], [8.318, 0.371, 11.912], [7.896, 7.128, 7.852], [5.435, 1.147, 6.616], [3.135, 2.264, 6.108], [9.962, 4.317, 6.897], [6.276, 8.321, 15.264], [4.354, 2.448, 8.511], [2.32, 7.533, 7.595], [6.473, 6.124, 5.926], [8.878, 5.3, 6.173], [1.109, 0.936, 5.089], [3.98, 8.588, 9.274], [0.96, 6.769, 8.07], [9.624, 3.639, 8.343], [4.681, 8.892, 6.82], [5.628, 5.337, 7.077], [1.844, 1.916, 8.946], [3.78, 10.468, 5.01], [10.291, 9.082, 11.684], [8.538, 5.129, 10.102], [0.98, 10.003, 9.506], [5.782, 5.481, 21.979], [7.036, 1.979, 23.56], [7.337, 6.712, 14.633], [5.954, 1.962, 19.856], [8.505, 5.483, 22.166], [5.782, 1.98, 21.978], [5.744, 0.23, 23.935], [3.758, 7.212, 18.418], [5.743, 7.236, 23.935], [10.342, 9.792, 18.201], [8.817, 3.475, 16.104], [2.856, 3.523, 16.764], [0.49, 3.732, 23.927], [9.621, 7.231, 22.453], [2.178, 4.732, 11.916], [2.341, 5.853, 18.871], [7.158, 0.254, 20.164], [1.073, 9.094, 16.638], [8.558, 0.329, 18.706], [7.039, 8.978, 23.56], [1.745, 2.538, 13.902], [3.257, 1.982, 22.175], [5.785, 8.976, 21.977], [9.619, 3.731, 22.452], [0.49, 0.231, 23.928], [9.831, 0.251, 20.364], [8.506, 8.98, 22.167], [7.788, 5.395, 18.67], [4.898, 5.417, 18.316], [4.369, 7.234, 22.465], [2.194, 8.646, 18.608], [8.186, 7.229, 23.983], [2.931, 3.731, 23.987], [4.635, 7.28, 20.297], [5.743, 3.734, 23.935], [4.641, 3.78, 20.337], [8.184, 3.731, 23.979], [1.782, 8.98, 23.56], [9.892, 3.663, 20.286], [0.489, 7.231, 23.928], [6.113, 6.559, 12.882], [0.268, 10.454, 15.611], [6.176, 5.414, 19.931], [1.811, 1.397, 18.05], [0.785, 1.88, 19.786], [0.533, 5.475, 21.971], [3.708, 7.258, 16.401], [1.783, 5.479, 23.559], [7.038, 5.481, 23.56], [10.222, 4.91, 17.967], [4.632, 0.179, 20.317], [7.673, 9.081, 18.255], [9.62, 0.232, 22.454], [3.254, 8.984, 22.174], [2.93, 0.232, 23.99], [3.255, 5.483, 22.173], [0.529, 1.979, 21.972], [8.186, 0.23, 23.982], [4.371, 0.232, 22.466], [9.848, 1.989, 18.28], [0.693, 9.123, 19.887], [3.362, 0.197, 18.596], [6.084, 9.011, 19.874], [4.371, 3.734, 22.463], [1.899, 3.558, 19.777], [10.165, 6.032, 15.848], [7.138, 3.591, 20.068], [0.532, 8.976, 21.972], [8.503, 1.98, 22.166], [1.784, 1.981, 23.559], [2.929, 7.231, 23.988], [0.613, 5.272, 19.722], [8.584, 3.601, 18.395], [3.384, 5.725, 14.274], [1.34, 7.342, 15.369], [7.046, 4.674, 14.445], [0.513, 2.132, 16.095], [6.692, 2.168, 15.176], [0.851, 4.56, 15.299], [2.731, 3.973, 14.881], [4.439, 1.98, 18.468], [3.327, 2.467, 11.04], [10.135, 7.221, 20.046], [4.611, 9.311, 15.375], [4.442, 3.074, 14.097], [4.819, 4.639, 12.337], [1.524, 2.721, 11.941], [10.29, 7.53, 17.269], [3.509, 3.879, 18.594], [7.177, 7.288, 19.974], [8.541, 7.244, 18.324], [8.118, 6.477, 16.473], [4.831, 9.054, 18.287], [3.093, 10.025, 16.536], [1.96, 0.196, 20.204]]}, "structure_after_r2SCAN": {"cell_angstrom": [10.5, 10.5, 29.0], "elements": "O O Si O O O O O O O Si O O O Si Si O O Si Si O O Si Si O O Si O Si Si O Si Si Si Si Si O Si Si O Si O Si O O O O O Si O O O O O O Si O O O O O O O Si O O Si O O O O O O Hf Hf Hf O O O Hf O O O O O Hf O O O Hf Hf Hf O O O Hf O O O O O Hf O O O O O O O Hf O O O O Hf O Hf O O Hf Hf O O O Hf O O O O O Hf O Hf Hf Hf Hf O Hf O O O Hf O Hf Sn O O O Nd O O Sn O O O Sn O Nd Sn O Sn O Sn O O O O", "tags": "10100010110100101111011010000011100011111111101011110000100000100001011122112221211122111112122221211212212122121111121221112222222111121112222111111111111111111111111", "positions_angstrom": [[8.468, 8.932, 9.846], [10.096, 2.97, 5.934], [1.097, 9.811, 11.117], [10.276, 7.886, 8.057], [8.275, 9.634, 7.414], [0.673, 5.413, 7.176], [8.338, 2.453, 10.626], [6.567, 9.819, 5.269], [1.123, 6.311, 9.656], [1.013, 0.745, 11.803], [7.968, 6.648, 6.283], [8.701, 2.439, 13.362], [10.433, 0.871, 7.479], [6.603, 4.826, 8.275], [6.371, 7.442, 11.685], [10.237, 1.318, 5.924], [3.795, 8.021, 14.033], [0.174, 3.506, 10.755], [5.594, 1.718, 13.945], [2.235, 5.458, 10.458], [8.426, 7.992, 5.427], [3.442, 6.523, 10.91], [7.934, 1.776, 12.045], [3.906, 7.888, 7.833], [5.106, 8.454, 11.608], [9.047, 0.356, 5.3], [1.273, 0.52, 8.31], [5.052, 3.951, 6.454], [8.095, 9.594, 5.801], [8.754, 8.41, 8.366], [6.05, 4.165, 10.651], [3.716, 8.156, 10.832], [3.114, 2.776, 9.455], [2.573, 0.771, 5.77], [4.541, 2.48, 6.905], [5.128, 10.182, 5.934], [2.462, 8.976, 11.419], [7.96, 3.015, 14.748], [8.734, 9.23, 11.413], [7.719, 8.21, 12.192], [6.918, 5.193, 9.817], [4.939, 0.288, 14.189], [3.099, 6.859, 14.87], [2.844, 4.387, 9.386], [9.356, 6.523, 13.859], [2.347, 10.496, 7.206], [6.335, 1.896, 12.475], [4.578, 6.407, 7.684], [9.298, 3.62, 9.952], [7.448, 1.262, 18.088], [6.524, 6.729, 10.245], [8.311, 0.21, 11.889], [7.896, 7.128, 7.852], [5.435, 1.147, 6.616], [3.135, 2.264, 6.108], [9.962, 4.317, 6.897], [6.52, 8.127, 15.207], [4.354, 2.448, 8.511], [2.32, 7.533, 7.595], [6.473, 6.124, 5.926], [8.878, 5.3, 6.173], [1.109, 0.936, 5.089], [3.999, 8.548, 9.295], [0.96, 6.769, 8.07], [9.624, 3.639, 8.343], [4.681, 8.892, 6.82], [5.628, 5.337, 7.077], [1.834, 1.908, 8.963], [3.78, 10.468, 5.01], [10.309, 8.968, 11.657], [8.502, 5.023, 10.16], [1.003, 9.969, 9.49], [6.031, 4.871, 21.908], [7.286, 1.369, 23.489], [7.506, 6.484, 14.452], [6.159, 1.354, 19.77], [8.754, 4.873, 22.095], [6.031, 1.369, 21.907], [5.994, -0.38, 23.864], [3.857, 6.651, 18.353], [5.992, 6.626, 23.864], [10.546, 9.335, 18.148], [8.976, 2.91, 16.027], [2.927, 2.948, 16.659], [0.739, 3.121, 23.856], [9.87, 6.621, 22.382], [2.13, 4.664, 11.883], [2.422, 5.407, 18.945], [7.355, -0.356, 20.06], [1.3, 8.812, 16.596], [8.732, -0.272, 18.597], [7.288, 8.368, 23.489], [1.735, 2.417, 13.879], [3.506, 1.372, 22.104], [6.034, 8.366, 21.906], [9.868, 3.121, 22.381], [0.74, -0.38, 23.857], [10.001, -0.326, 20.289], [8.756, 8.37, 22.096], [7.527, 4.775, 18.138], [4.899, 4.813, 18.199], [4.618, 6.624, 22.394], [2.398, 8.176, 18.54], [8.435, 6.619, 23.912], [3.18, 3.121, 23.916], [4.9, 6.634, 20.204], [5.992, 3.123, 23.864], [4.844, 3.163, 20.251], [8.433, 3.121, 23.908], [2.03, 8.37, 23.489], [10.16, 3.035, 20.293], [0.738, 6.621, 23.857], [6.124, 6.321, 12.831], [0.441, 10.143, 15.573], [6.287, 4.822, 19.77], [1.95, 0.756, 17.943], [0.911, 1.303, 19.707], [0.782, 4.865, 21.9], [3.673, 6.702, 16.37], [2.032, 4.869, 23.488], [7.287, 4.871, 23.489], [10.025, 4.644, 18.189], [4.861, -0.395, 20.248], [7.974, 8.391, 18.284], [9.869, -0.378, 22.383], [3.503, 8.374, 22.104], [3.179, -0.378, 23.919], [3.504, 4.873, 22.102], [0.778, 1.369, 21.902], [8.435, -0.38, 23.911], [4.62, -0.378, 22.395], [9.973, 1.537, 18.19], [0.86, 8.55, 19.807], [3.556, -0.403, 18.592], [6.368, 8.33, 19.791], [4.62, 3.123, 22.392], [2.05, 2.98, 19.574], [10.408, 6.024, 15.442], [7.368, 3.04, 19.907], [0.78, 8.366, 21.902], [8.752, 1.37, 22.095], [2.033, 1.37, 23.488], [3.178, 6.621, 23.917], [0.767, 4.712, 19.774], [8.583, 3.073, 18.158], [3.409, 5.45, 14.143], [1.525, 7.292, 15.053], [7.322, 4.46, 14.455], [0.707, 1.765, 16.103], [6.737, 1.98, 15.065], [0.973, 4.394, 15.438], [2.806, 3.746, 14.896], [4.611, 1.399, 18.385], [3.326, 2.453, 11.041], [10.36, 6.678, 20.071], [4.877, 9.14, 15.216], [4.495, 2.938, 13.994], [4.676, 4.475, 12.22], [1.486, 2.634, 11.925], [10.62, 7.108, 17.159], [3.682, 3.238, 18.49], [7.46, 6.546, 19.866], [8.818, 6.458, 18.188], [8.469, 6.207, 16.223], [5.039, 8.436, 18.281], [3.376, 9.571, 16.476], [2.136, -0.358, 20.155]]}, "notes_on_the_results": {"known_limit": "Where our DFT code holds a lanthanide's 4f shell in the core, it uses pslibrary's PAW files with an added f projector. That projector was set by agreement with VASP, so a repeat in VASP isn't wholly independent. "}, "run_times": ["melt and quench of 2 cells with the learned potential PET-MAD, 64 runs (167 atoms): 2,183 to 5,127 s each on 4 vCPUs (AMD EPYC, Intel Xeon).", "r²SCAN relaxation in our DFT code, 128 runs (167 atoms): 126 to 1,354 s each on 16 vCPUs (AMD EPYC, Intel Xeon).", "HSE06 single point in our DFT code, 3 runs (167 atoms): 932 to 1,155 s each on 16 vCPUs (Intel Xeon)."]}